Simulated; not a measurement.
{"formula": "Li2Mn3I8", "space_group": "R-3m", "property": "effective masses", "method": {"name": "r²SCAN+U+rVV10 without spin–orbit coupling or phonons, as the bare bands' conductivity masses, averaged over each edge's carriers at 300 K", "program": "The DFT code and BoltzTraP2 26.3.1", "known_error": "We have no test on magnets, whose masses depend strongly on the functional and the U."}, "notes": ["A carrier's mass is the harmonic mean over directions.", "The distance to the next band is the least at one k-point, among the states within 0.1 eV of the edge.", "Spin–orbit coupling on its heavy atoms can change the masses markedly.", "Spin–orbit coupling splits a degenerate valence top, and can make the holes' density-of-states mass lighter.", "The moments are held in their order, which a real crystal may have lost at 300 K. Another order, even of nearly the same energy, can halve or double a heavy mass.", "Values are capped at 50 mₑ. A heavier mass is only rough, and the interpolation's noise can make it far too light.", "These masses can depend strongly on the U, and with the same U two codes differed by a quarter in one of our tests. Real carriers in such a crystal may hop as small polarons, which are left out.", "The remaining notes are on the crystal's structure and ground state.", "In our tests on five chlorides and bromides, the gap in r²SCAN with a U was up to 1.5 eV too narrow.", "With spin–orbit coupling a gap in r²SCAN+U+rVV10 is usually too narrow, so it needn't be nearer the real one than the gap without.", "r²SCAN+U+rVV10 can choose the wrong magnetic order, or give one to a crystal that really has none."], "caution": "The crystal's structure or ground state is in some doubt; see the notes after the results.", "structure": {"cell": {"a": 8.297, "c": 22.064}, "sites": [["Li", "6c", 0, 0, 0.3191], ["Mn", "9d", 0.5, 0, 0.5], ["I", "6c", 0, 0, 0.092], ["I", "18h", 0.1645, 0.8355, 0.2431]], "relaxed_in": "r²SCAN+U+rVV10 (U = 1.7 eV on Mn)", "starting_structure": "a calculated one, made by putting other elements into a structure from the Materials Project or the Crystallography Open Database and relaxing it with the learned potential PET-OMat"}, "values": {"electron_mass_mₑ": 1.9, "electron_masses_by_direction_mₑ": {"in the ab plane": 1.3, "along c": "over 50"}, "electron_density_of_states_mass_mₑ": 4.8, "effective_density_of_conduction_states_at_300_K_per_cm3": 2.6e+20, "distance_to_the_next_conduction_band_of_its_spin_eV": 0.01, "hole_mass_mₑ": 1.9, "hole_masses_by_direction_mₑ": {"in the ab plane": 1.3, "along c": "over 50"}, "hole_density_of_states_mass_mₑ": 4.4, "effective_density_of_valence_states_at_300_K_per_cm3": 2.3e+20, "distance_to_the_next_valence_band_of_its_spin_eV": 0.0}, "ground_state": {"method": "r²SCAN+U+rVV10", "program": "dft", "energy_above_hull_meV_per_atom": 52, "magnetic_order": "antiferromagnetic"}, "notes_on_the_results": {"notes": ["Electrons: 1.29 mₑ in the ab plane and 97 along c, with a harmonic mean of 1.92. Their density-of-states mass, with all bands and valleys, is 4.76 mₑ. At the edge's own wavevector, the next band of its spin lies 0.01 eV higher. Among the states within 0.1 eV of the edge, that vertical distance is no smaller.", "Holes: 1.27 mₑ in the ab plane and 100 along c, with a harmonic mean of 1.90. Their density-of-states mass, with all bands and valleys, is 4.36 mₑ. Two bands of one spin meet at the edge, to within 5 meV.", "The magnetic cell is twice as large as the crystal's primitive cell. That folds the bands, so the next band can be the same one, brought from another wavevector.", "The remaining notes are on the crystal's structure and ground state.", "The ground state's band edges weren't searched for again with spin–orbit coupling, so its gap with that may be too wide."]}, "run_times": {"this_property": ["r²SCAN+U+rVV10 single point with band energies, 8 runs (26 atoms, 49 k-points, spin-polarised): from 46 s (bands at 10 k-points) to 8.8 min (bands at 250 k-points) on 16 vCPUs (Intel Xeon), summing to 44 min.", "BoltzTraP2, band interpolation and Boltzmann transport (26 atoms, 32 bands, 565 irreducible k-points): 14 s on 4 vCPUs (AMD EPYC).", "Together these used 12 vCPU-hours."]}}